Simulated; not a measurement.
{"formula": "Ag2Te3", "space_group": "Immm", "property": "electric field gradients and quadrupole couplings", "method": {"name": "r²SCAN+rVV10", "program": "dft", "known_error": "In our tests on 74 crystals, 83 quadrupole couplings of various elements lay typically 10% from the measured ones, and within 25% four times in five, though small ones can be far off."}, "notes": ["The gradients are for atoms at rest. Vzz is the tensor's principal value of largest size. A site's number counts its element's sites in the structure's order.", "Spin–orbit coupling is left out, which can move the gradients at and beside Te. In our tests it moved some heavy elements' by next to nothing, and Bi's in Bi₂Se₃ by over half."], "caution": "Some of these results are doubtful; see the notes after them.", "values": {"sites": {"Ag": {"Vzz_1e21_V_per_m2": 6.37, "asymmetry": 0.03, "Vzz_axis": "along a"}, "Te1": {"Vzz_1e21_V_per_m2": -31.8, "asymmetry": 0.27}, "Te2": {"Vzz_1e21_V_per_m2": -47.5, "asymmetry": 0.32}}}, "structure": {"cell": {"a": 3.206, "b": 8.689, "c": 10.132}, "sites": [["Ag", "4g", 0, 0.2742, 0], ["Te", "2b", 0, 0.5, 0.5], ["Te", "4j", 0.5, 0, 0.3083]], "relaxed_in": "r²SCAN+rVV10", "starting_structure": "a calculated one from the Alexandria database"}, "ground_state": {"method": "r²SCAN+rVV10", "program": "dft", "energy_above_hull_meV_per_atom": 97, "magnetic_order": "none"}, "notes_on_the_results": {"notes": ["By Löwdin's projections, Ag's d orbitals hold 9.87 electrons, and dxy + dx²−y² − (dxz + dyz)/2 − dz² is −0.02, with z along the axis of Vzz. These counts move charge from anions to cations, so they compare only between sites with like neighbours, and to about 0.03 electron. A positive imbalance makes Vzz more positive, but uneven p orbitals, which aren't counted, often outweigh it.", "At Te1 and Te2, a coarser mesh of k-points may change the gradient by up to a quarter, or by 0.04 × 10²¹ V/m² where it is small."]}, "run_times": {"this_property": ["r²SCAN+rVV10 single point with electric field gradients, 2 runs (5 atoms): 8 s (1,280 k-points) and 10 s (3,000 k-points) on 16 vCPUs (AMD EPYC).", "r²SCAN+rVV10 single point (5 atoms, 648 k-points): 23 s on 4 vCPUs (AMD EPYC).", "Together these used 6.3 vCPU-minutes."]}}